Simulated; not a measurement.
{"formula": "CsKPb2Cl6", "space_group": "R3", "property": "refractive index and optical absorption", "method": {"name": "r²SCAN with spin–orbit coupling, by independent particles, with the shift that would give HSE06's gap without the coupling, and without excitons, local fields or phonons", "program": "dft", "known_error": "In our tests it missed 15 measured gaps of compounds of Tl, Pb or Bi by 0.4 eV on average, mostly too low, and eight refractive indices were 4% too high."}, "notes": ["Each transition is smeared by 0.1 eV, which limits how well an onset is placed.", "If this is a halide perovskite, its gap with the coupling is far too narrow: in our tests by 0.5 eV with germanium, and in static cubic cells by 1.1 to 2.1 with tin and 1.5 with lead.", "The remaining notes are on the crystal's structure and ground state.", "Without spin–orbit coupling, the gap in r²SCAN+rVV10 of a halide of Tl or Pb is typically about 10% too narrow.", "With spin–orbit coupling a gap in r²SCAN+rVV10 is usually too narrow, so it needn't be nearer the real one than the gap without."], "values": {"refractive_index_at_long_wavelengths": 1.92, "electronic_permittivity": 3.68, "refractive_index_at_589_nm": 2.03, "refractive_index_at_589_nm_by_polarisation": {"across c": 2.04, "along c": 2.01}, "birefringence_at_long_wavelengths": 0.026, "birefringence_at_589_nm": 0.031, "abbe_number": null, "onset_of_direct_absorption_at_1_per_μm_eV": 2.46, "onset_above_band_gap_eV": 0.05, "onset_of_direct_absorption_at_10_per_μm_eV": 3.5, "direct_absorption_at_589_nm_per_μm": 0, "efficiency_of_an_ideal_solar_cell_0.5_μm_thick_by_direct_absorption_percent": 12.2}, "structure": {"cell": {"a": 7.867, "c": 18.864}, "sites": [["Cs", "3a", 0, 0, 0], ["K", "3a", 0, 0, 0.4754], ["Pb", "3a", 0, 0, 0.2534], ["Pb", "3a", 0, 0, 0.7588], ["Cl", "9b", 0.0161, 0.399, 0.5133], ["Cl", "9b", 0.0208, 0.5795, 0.0151]], "relaxed_in": "r²SCAN+rVV10", "starting_structure": "a calculated one from the Alexandria database"}, "ground_state": {"method": "r²SCAN+rVV10", "program": "dft", "energy_above_hull_meV_per_atom": 42, "magnetic_order": "none"}, "notes_on_the_results": {"notes": ["Every transition is moved up by 0.38 eV, which without the coupling would make the least direct gap 3.60 eV, as in HSE06. The coupling narrows r²SCAN's least direct gap by 1.18 eV, to 2.04 eV, which the shift makes 2.42 eV. It narrows r²SCAN's band gap by 1.16 eV, and the same change turns the 3.57 eV in HSE06 into 2.41 eV.", "The polarisations' onsets lie close together: their spread, from where one reaches 1 per μm to where all do, is 0.03 eV.", "Up to 9 eV, the mean ε₂, smoothed by 0.1 eV, has a peak of 4.0 at 5.1 eV.", "The mean index rises by 0.1316 from 656 to 486 nm, for an Abbe number of 7.9, which doesn't count, since the crystal absorbs at or near those wavelengths.", "Sunlight (AM1.5G) offers 7.4 mA/cm² above the band gap of 2.41 eV, of which a film 500 nm thick on a mirror, with no reflection at its front, absorbs 6.3. With only the radiative loss of a perfect absorber with that gap, a film's efficiency would be 12.2%.", "Without the coupling, by the same functional and shift, absorption would reach 1 per μm at 3.60 eV, which is 0.03 eV above its band gap of 3.57 eV; the index at 589 nm would be 1.94; the Abbe number would be 16.3; a film's efficiency would be 0.8%."]}, "run_times": {"this_property": ["r²SCAN single point, 2 runs (10 atoms): 7 s (3×3×3 k-mesh) and 16 s (5×5×5 k-mesh) on 4 vCPUs (Intel Xeon).", "r²SCAN single point with band energies, 5 runs (10 atoms, 3×3×3 k-mesh): from 6 s (bands at 3 k-points) to 19 s (bands at 46 k-points) on 4 vCPUs (Intel Xeon), summing to 64 s.", "HSE06 single point with band energies (10 atoms, 16 k-points, bands at 2 k-points): 16 s on 16 vCPUs (Intel Xeon).", "r²SCAN+SOC single point with band energies (10 atoms, 3×3×3 k-mesh, with a search for the band edges over many further k-points): 8 s on 16 vCPUs (Intel Xeon).", "r²SCAN+SOC single point with independent-particle optics (10 atoms, 4×4×4 k-mesh, 12×12×12 k-mesh for the optics, 206 bands): 8.5 min on 16 vCPUs (Intel Xeon).", "r²SCAN single point with independent-particle optics (10 atoms, 4×4×4 k-mesh, 12×12×12 k-mesh for the optics, 103 bands): 61 s on 16 vCPUs (Intel Xeon).", "r²SCAN single point with independent-particle optics (10 atoms, 4×4×4 k-mesh, 103 bands, k·p interpolation between the k-points): 34 s on 4 vCPUs (Intel Xeon).", "Together these used 2.8 vCPU-hours."]}}